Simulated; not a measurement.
{"formula": "Na2InGa3I6", "space_group": "C2/m", "property": "Bader charges", "method": {"name": "r²SCAN+rVV10, with Bader's analysis of the density", "program": "our DFT code", "known_error": "In our tests on over 100 crystals, our DFT code's and VASP's mean charges of an element differed by 0.01 e in the median, and by about 0.3 e at most, in perchlorates, where our DFT code's match a calculation with all the electrons."}, "notes": ["Sites are numbered by element in the order of the structure's list, and are given only where an element's atoms differ by 0.05 e or more.", "A Bader charge is not an oxidation state: in a salt it's usually smaller, and in an alloy it also counts how the atoms share the space.", "Our own script averages the atoms' charges, and gives any maximum of the density on a bond between two like atoms of a non-metal or metalloid to those atoms.", "The values leave out spin–orbit coupling.", "The remaining notes are on the crystal's structure and ground state.", "The gap of a halide in r²SCAN+rVV10 is typically 25 to 35% too narrow, by our tests."], "values": {"mean_charges_e": {"Na": 0.87, "In": 0.62, "Ga": 0.56, "I": -0.67}, "charges_of_unlike_sites_e": {"I1": -0.72, "I2": -0.67, "I3": -0.63}, "mean_basin_volumes_Å3": {"Na": 10.4, "In": 30.6, "Ga": 25.0, "I": 49.5}}, "structure": {"cell": {"a": 20.105, "b": 4.621, "c": 9.326, "beta": 102.27}, "sites": [["Na", "4i", 0.3309, 0, 0.66], ["In", "2a", 0, 0, 0], ["Ga", "2c", 0, 0, 0.5], ["Ga", "4i", 0.3332, 0, 0.1667], ["I", "4i", 0.1686, 0, 0.5843], ["I", "4i", 0.1739, 0, 0.0984], ["I", "4i", 0.4926, 0, 0.7345]], "relaxed_in": "r²SCAN+rVV10", "starting_structure": "a calculated one from the Alexandria database"}, "ground_state": {"method": "r²SCAN+rVV10", "program": "our DFT code", "energy_above_hull_meV_per_atom": 95, "magnetic_order": "none"}, "run_times": {"this_property": ["Our DFT code, r²SCAN+rVV10 single point with Bader charges (12 atoms, 96 k-points): 22 s on 16 vCPUs (Intel Xeon)."]}}